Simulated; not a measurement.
{"material": "amorphous SiO₂/largely crystalline HfO₂ with an oxide layer of 50% La and 50% U", "family": "dipole layers between amorphous silica and largely crystalline hafnia", "design": {"dopant": "U", "codopant": "La", "share": 50}, "added_cations_1e14_per_cm2": {"La": 3.63, "U": 3.63}, "method": "Learned potentials made this structure. NEP89 quenched the two films, and PET-MAD relaxed them, and then, with every mass set to 25 u, melted the middle of the stack at 5000 K, held it at 3200 K for 4.5 ps, cooled it to 1400 K in 9 ps and then to 100 K, and relaxed it. r²SCAN at 500 eV (PAW, Γ point, dipole correction) then relaxed it for up to 12 steps, towards 0.12 eV/Å. Atoms tagged 0 stayed where the potentials put them, and those tagged 2 moved as one body. The undoped stacks' and crystalline oxides' values were calculated beforehand in the DFT code, with the same PAW files. A threshold shift is the vacuum step of a blank, which is the same stack with a layer of HfO₂, less this stack's.", "check_against_measurements": "This method missed its check: for six elements, differences between mean shifts were 0.32 V off, where 0.25 was allowed and predicting no change gives 0.44. That supports a large change's direction, and not its size. The other quantities are unchecked. No measured shift was compared for U.", "limits": "There is no silicon channel, gate metal or fixed charge, and the layer was put at the interface by hand. The potentials have no explicit long-range electrostatics. PET-MAD's energies favour large dipoles more than r²SCAN's do, so it probably exaggerates differences between layers. The slab's free faces can set its gap. The melt's height is fixed by an assumed volume for each oxide, which the added thickness mostly repeats.", "note": "This is one small glass. Its step scatters from glass to glass by 0.6 to 1.2 V, depending on the layer, so only the mean of many is a prediction. A state's shares are as the DFT code divides it among the atoms, and another division would give other shares.", "zero_of_the_shifts": "The blank only adds HfO₂ to HfO₂, which should shift nothing, yet its vacuum step lies 0.26 ± 0.05 V from that of the stack with no layer, for an unknown cause. So the zero of these shifts is unsure by about that much, and those from the blank were mostly more negative than the measured ones.", "threshold_shift_of_all_cells_V": {"mean": -0.339, "standard_error": 0.064, "cells": 125, "mean_from_the_stack_with_no_layer": -0.081}, "r2SCAN": {"vacuum_step_hafnia_less_silica_eV": -0.638, "slab_gap_eV": 1.494, "highest_filled_state_shares": {"Si": 0.0, "O": 0.95, "Hf": 0.05, "La": 0.0, "U": 0.0}, "lowest_empty_state_shares": {"Si": 0.0, "O": 0.13, "Hf": 0.01, "La": 0.0, "U": 0.86}, "threshold_shift_V": -0.758, "largest_force_left_eV_per_angstrom": 0.092, "dopants": {"La": {"effective_coordination_number": 5.75, "oxygen_bond_angstrom": 2.442, "share_of_its_oxygens_on_Si": 0.29, "share_of_its_oxygens_on_Hf": 0.76}, "U": {"effective_coordination_number": 4.87, "oxygen_bond_angstrom": 2.032, "share_of_its_oxygens_on_Si": 0.0, "share_of_its_oxygens_on_Hf": 0.72}}, "Si_O_Si_bridges": 43, "oxygens_on_one_Si": 10, "O_O_bonds": 0}, "structure_from_the_learned_potentials": {"cell_angstrom": [10.5, 10.5, 30.0], "elements": "Si O O Si O O O O O O O O O O Si O O O O Si O Si O Si O O O Si O O Si O Si Si O O O O O Si O O Si Si Si Si Si O O O O O O Si Si O O O Si Si Si Si O O O O O O Si Si O O O O Hf O O Hf Hf O O Hf O O O O O Hf Hf O O Hf Hf O O Hf O O O O O Hf O O O Hf Hf Hf O O Hf O O O Hf O O O O O O O O Hf O Hf Hf Hf Hf O O O O O O O O Hf Hf Hf Hf O O O O La U O U O O O O O O U La O O U O La La O O O O O O O", "tags": "10011111001101001000000010101101100110010001010000011001001111001111100122122122222111111222112121112121222112121222112211221121211122121222111111111111111111111111111111", "positions_angstrom": [[5.433, 4.89, 9.894], [6.033, 1.217, 6.328], [3.886, 8.082, 8.644], [5.175, 5.809, 12.75], [1.175, 0.772, 12.332], [7.7, 7.661, 12.535], [10.176, 0.445, 9.957], [6.741, 4.002, 9.96], [4.447, 2.524, 8.055], [1.002, 2.716, 5.291], [0.847, 4.35, 12.414], [7.681, 1.956, 11.149], [8.086, 0.843, 8.014], [1.362, 7.828, 9.698], [3.244, 1.565, 8.584], [6.092, 9.52, 7.86], [2.232, 7.714, 12.117], [9.304, 9.105, 8.063], [6.905, 5.936, 6.056], [1.547, 9.244, 5.895], [5.449, 5.414, 8.307], [9.769, 4.477, 8.524], [0.288, 3.91, 7.424], [2.596, 6.413, 6.018], [3.99, 9.778, 12.898], [10.462, 9.365, 5.616], [7.867, 9.977, 10.222], [6.982, 0.121, 7.03], [8.332, 7.051, 18.633], [4.222, 3.93, 10.413], [2.14, 1.703, 5.906], [8.862, 4.305, 11.544], [5.349, 4.027, 15.078], [4.805, 9.402, 8.831], [7.857, 9.764, 5.962], [8.981, 3.205, 9.156], [3.57, 5.487, 12.854], [8.753, 5.523, 7.834], [1.642, 5.239, 5.42], [3.689, 2.571, 11.128], [5.622, 3.816, 6.155], [9.032, 7.354, 5.999], [8.516, 5.862, 6.27], [7.727, 0.413, 11.546], [4.952, 2.414, 6.504], [10.488, 0.114, 11.558], [9.152, 8.893, 6.427], [4.192, 6.049, 5.998], [2.104, 0.169, 5.354], [2.278, 7.878, 5.313], [9.487, 4.816, 5.408], [2.676, 1.943, 10.024], [10.169, 9.256, 14.816], [5.515, 5.344, 6.671], [2.284, 7.912, 8.395], [5.119, 9.463, 10.416], [2.138, 6.531, 7.573], [2.01, 1.713, 7.542], [8.926, 10.361, 9.039], [0.92, 7.722, 11.23], [10.33, 4.996, 11.375], [8.079, 3.355, 10.487], [3.814, 0.082, 8.422], [1.738, 9.137, 7.498], [0.172, 4.99, 9.771], [9.072, 0.246, 12.45], [5.127, 7.188, 13.62], [5.897, 4.61, 13.618], [5.013, 10.311, 11.793], [0.465, 4.179, 5.833], [3.65, 2.209, 5.556], [0.014, 8.987, 11.673], [7.357, 10.163, 24.642], [2.109, 3.152, 24.66], [2.172, 8.223, 20.633], [2.109, 10.157, 24.648], [4.552, 6.649, 24.709], [2.21, 1.938, 20.005], [5.981, 3.152, 23.168], [9.796, 3.156, 24.706], [7.356, 3.16, 24.636], [0.736, 10.158, 23.176], [9.798, 6.659, 24.7], [5.29, 10.387, 16.824], [6.933, 2.164, 18.407], [1.891, 6.076, 14.726], [6.444, 3.066, 15.859], [10.127, 10.153, 19.641], [8.005, 3.596, 17.194], [2.108, 6.659, 24.658], [4.552, 3.147, 24.704], [0.738, 3.159, 23.185], [2.336, 5.013, 20.66], [0.95, 3.641, 15.31], [10.121, 4.907, 22.89], [0.677, 2.453, 17.066], [2.145, 8.405, 22.696], [9.062, 8.64, 20.428], [7.173, 10.081, 18.863], [4.068, 1.219, 19.116], [7.393, 8.407, 22.691], [10.394, 5.468, 15.707], [10.12, 8.408, 22.884], [9.02, 1.148, 20.292], [2.148, 4.91, 22.703], [8.651, 8.408, 24.273], [3.401, 1.4, 24.281], [7.146, 8.448, 20.323], [6.394, 3.151, 20.964], [7.395, 4.915, 22.687], [7.136, 1.313, 20.292], [4.552, 10.15, 24.706], [3.016, 2.767, 12.556], [9.798, 10.158, 24.699], [8.648, 1.407, 24.27], [7.392, 1.408, 22.684], [5.689, 8.013, 18.615], [6.399, 6.653, 20.992], [10.12, 1.41, 22.886], [4.865, 1.4, 22.885], [1.119, 10.165, 20.999], [10.041, 4.272, 17.503], [4.87, 4.904, 22.894], [3.4, 8.399, 24.282], [3.619, 3.589, 20.191], [7.209, 4.92, 20.467], [8.648, 4.907, 24.273], [2.276, 4.251, 13.806], [5.982, 10.153, 23.174], [0.801, 6.648, 21.095], [10.331, 6.602, 11.612], [0.818, 1.143, 18.753], [2.145, 1.412, 22.696], [4.868, 8.401, 22.891], [5.562, 5.955, 11.154], [7.358, 6.658, 24.652], [6.196, 10.126, 21.057], [0.739, 6.658, 23.182], [5.987, 6.654, 23.179], [3.404, 4.9, 24.286], [3.118, 7.461, 13.797], [6.748, 4.777, 18.474], [3.784, 9.36, 20.199], [0.232, 7.055, 16.871], [5.075, 5.228, 16.153], [4.671, 3.342, 18.099], [8.876, 8.351, 13.687], [6.519, 10.387, 12.458], [10.146, 6.42, 19.035], [3.893, 3.262, 14.947], [7.614, 8.609, 15.401], [1.104, 3.247, 20.988], [1.354, 5.53, 18.917], [3.389, 6.667, 20.533], [2.302, 2.981, 18.11], [4.701, 9.821, 18.558], [2.671, 0.787, 14.031], [1.344, 0.756, 16.032], [9.67, 6.567, 14.235], [1.052, 9.183, 16.624], [8.294, 5.247, 16.02], [7.704, 0.188, 16.684], [6.683, 6.814, 16.704], [0.862, 8.355, 19.06], [9.819, 9.777, 17.548], [2.763, 9.229, 17.58], [2.374, 8.926, 14.989], [9.132, 4.984, 20.152], [9.158, 2.0, 16.691], [4.785, 1.381, 11.362]]}, "structure_after_r2SCAN": {"cell_angstrom": [10.5, 10.5, 30.0], "elements": "Si O O Si O O O O O O O O O O Si O O O O Si O Si O Si O O O Si O O Si O Si Si O O O O O Si O O Si Si Si Si Si O O O O O O Si Si O O O Si Si Si Si O O O O O O Si Si O O O O Hf O O Hf Hf O O Hf O O O O O Hf Hf O O Hf Hf O O Hf O O O O O Hf O O O Hf Hf Hf O O Hf O O O Hf O O O O O O O O Hf O Hf Hf Hf Hf O O O O O O O O Hf Hf Hf Hf O O O O La U O U O O O O O O U La O O U O La La O O O O O O O", "tags": "10011111001101001000000010101101100110010001010000011001001111001111100122122122222111111222112121112121222112121222112211221121211122121222111111111111111111111111111111", "positions_angstrom": [[5.528, 5.068, 9.909], [6.033, 1.217, 6.328], [3.886, 8.082, 8.644], [5.198, 6.121, 12.627], [1.295, 0.817, 12.173], [7.707, 7.77, 12.622], [10.242, 0.554, 9.811], [7.003, 4.529, 10.099], [4.447, 2.524, 8.055], [1.002, 2.716, 5.291], [0.935, 4.775, 12.427], [7.387, 2.108, 10.981], [8.086, 0.843, 8.014], [1.349, 7.885, 9.683], [3.244, 1.565, 8.584], [6.092, 9.52, 7.86], [1.996, 7.868, 12.144], [9.304, 9.105, 8.063], [6.905, 5.936, 6.056], [1.547, 9.244, 5.895], [5.449, 5.414, 8.307], [9.769, 4.477, 8.524], [0.288, 3.91, 7.424], [2.596, 6.413, 6.018], [4.042, 9.747, 12.917], [10.462, 9.365, 5.616], [7.926, 10.068, 10.214], [6.982, 0.121, 7.03], [8.234, 7.583, 18.43], [4.5, 3.926, 10.451], [2.14, 1.703, 5.906], [9.052, 4.152, 11.624], [5.472, 4.264, 14.832], [4.805, 9.402, 8.831], [7.857, 9.764, 5.962], [8.942, 3.223, 9.147], [3.588, 5.836, 12.725], [8.753, 5.523, 7.834], [1.642, 5.239, 5.42], [3.727, 2.688, 11.135], [5.622, 3.816, 6.155], [9.032, 7.354, 5.999], [8.516, 5.862, 6.27], [7.728, 0.613, 11.436], [4.952, 2.414, 6.504], [10.535, 0.282, 11.422], [9.152, 8.893, 6.427], [4.192, 6.049, 5.998], [2.104, 0.169, 5.354], [2.278, 7.878, 5.313], [9.487, 4.816, 5.408], [2.754, 2.039, 10.017], [10.001, 9.832, 14.674], [5.515, 5.344, 6.671], [2.284, 7.912, 8.395], [5.141, 9.566, 10.414], [2.138, 6.531, 7.573], [2.01, 1.713, 7.542], [8.97, 10.395, 9.0], [0.75, 7.837, 11.169], [10.343, 5.113, 11.337], [8.101, 3.473, 10.501], [3.814, 0.082, 8.422], [1.738, 9.137, 7.498], [0.202, 4.968, 9.749], [9.131, 0.653, 12.265], [5.184, 7.434, 13.584], [5.937, 4.854, 13.356], [5.056, 10.337, 11.829], [0.465, 4.179, 5.833], [3.65, 2.209, 5.556], [-0.132, 9.153, 11.546], [7.471, 10.742, 24.305], [2.223, 3.731, 24.322], [2.336, 8.758, 20.318], [2.224, 10.736, 24.31], [4.667, 7.228, 24.371], [2.317, 2.39, 19.88], [6.096, 3.731, 22.831], [9.911, 3.735, 24.368], [7.471, 3.738, 24.298], [0.851, 10.736, 22.838], [9.912, 7.238, 24.362], [5.301, 11.017, 16.49], [6.979, 2.664, 18.113], [2.048, 6.414, 14.744], [6.645, 3.355, 15.52], [10.226, 10.738, 19.386], [8.093, 4.082, 16.912], [2.223, 7.238, 24.321], [4.667, 3.726, 24.366], [0.853, 3.737, 22.847], [2.358, 5.504, 20.296], [1.011, 4.06, 15.178], [10.236, 5.486, 22.553], [0.749, 2.955, 16.901], [2.259, 8.984, 22.358], [9.218, 9.106, 20.076], [7.217, 10.575, 18.521], [4.16, 1.758, 18.878], [7.508, 8.985, 22.353], [10.517, 5.947, 15.545], [10.234, 8.987, 22.547], [9.084, 1.704, 19.96], [2.262, 5.488, 22.365], [8.766, 8.986, 23.935], [3.515, 1.978, 23.944], [7.258, 8.98, 19.983], [6.501, 3.73, 20.625], [7.509, 5.494, 22.349], [7.196, 1.876, 19.996], [4.666, 10.728, 24.369], [2.921, 3.06, 12.45], [9.912, 10.736, 24.361], [8.762, 1.986, 23.932], [7.506, 1.987, 22.347], [5.652, 8.557, 18.278], [6.458, 7.23, 20.668], [10.235, 1.989, 22.548], [4.98, 1.979, 22.547], [1.243, 10.768, 20.704], [10.074, 4.736, 17.282], [4.985, 5.482, 22.556], [3.515, 8.978, 23.944], [3.684, 4.065, 20.043], [7.302, 5.512, 20.157], [8.763, 5.486, 23.936], [2.384, 4.59, 13.752], [6.097, 10.732, 22.836], [0.877, 7.244, 20.768], [10.112, 6.724, 11.378], [1.008, 1.58, 18.496], [2.259, 1.991, 22.359], [4.983, 8.98, 22.553], [5.451, 6.28, 11.012], [7.473, 7.237, 24.315], [6.293, 10.673, 20.721], [0.854, 7.237, 22.844], [6.102, 7.232, 22.841], [3.518, 5.479, 23.949], [3.146, 7.796, 13.67], [6.837, 5.269, 18.181], [3.872, 9.936, 19.911], [0.191, 7.602, 16.69], [5.179, 5.462, 15.906], [4.731, 3.848, 17.893], [8.83, 8.744, 13.601], [6.599, 10.488, 12.414], [10.157, 7.112, 18.851], [4.017, 3.489, 14.753], [7.534, 9.029, 15.25], [1.143, 3.778, 20.664], [1.295, 6.101, 18.617], [3.438, 7.157, 20.115], [2.353, 3.564, 17.942], [4.786, 10.392, 18.245], [2.81, 1.075, 13.87], [1.415, 1.222, 15.802], [9.938, 7.114, 14.058], [1.071, 9.7, 16.449], [8.369, 5.735, 15.736], [7.732, 0.739, 16.34], [6.643, 7.217, 16.458], [0.996, 8.956, 18.75], [9.865, 10.329, 17.329], [2.894, 9.758, 17.262], [2.229, 9.256, 14.813], [9.238, 5.596, 19.89], [9.25, 2.464, 16.506], [4.646, 1.416, 11.637]]}, "run_times": ["melt and quench of 2 cells with the learned potential PET-MAD, 64 runs (170 atoms): 2,102 to 7,234 s each on 4 vCPUs (AMD EPYC, Intel Xeon).", "r²SCAN relaxation, 128 runs (170 atoms): 391 to 4,549 s each on 16 vCPUs (AMD EPYC, Intel Xeon).", "HSE06 single point, 4 runs (170 atoms): 601 to 2,364 s each on 16 vCPUs (AMD EPYC, Intel Xeon)."]}